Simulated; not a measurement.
{"formula": "NiPt2Cu", "space_group": "P4/mmm", "property": "relaxed structure and formation energy", "method": {"name": "r²SCAN", "program": "our DFT code", "known_error": "On magnetic metals in our tests, it missed measured formation enthalpies by 0.08 eV per atom and volumes by 2% on average. Its competing phases and elements may have used any of our builds. Put on one zero, their energies agreed within 0.13 meV per atom in nine of ten, but about one magnetic run in fifty ended in another state."}, "notes": ["A learned potential took the relaxation's first steps, and DFT finished it. No distortion of lower symmetry was looked for, except any that an order of spins or orbitals brings, so the crystal may be unstable against one.", "The values with spin–orbit coupling rest on a further run, with no atom moved and the spins started along c. All the others leave it out. In our tests on six compounds, our DFT code and VASP differed by 0.01 eV per atom on average in the coupling's effect on the formation energy.", "The hull is built from a list of measured and predicted phases of these elements, in the same method. Most of those were relaxed by a learned potential and then loosely by DFT, which in a few left the potential's cell as it was.", "In our tests the cohesive energies of 22 transition metals missed by 0.4 eV per atom on average, and a compound carries its elements' errors in proportion.", "The states at the Fermi level are averaged over about 0.1 eV.", "The formation energy is relative to ferromagnetic fcc Ni, fcc Pt and fcc Cu.", "r²SCAN can give a metal moments that are too large, or that the real one lacks, and can choose the wrong order."], "structure": {"cell": {"a": 3.862, "c": 3.566}, "sites": [["Ni", "1a", 0, 0, 0], ["Pt", "2e", 0, 0.5, 0.5], ["Cu", "1c", 0.5, 0.5, 0]], "relaxed_in": "r²SCAN", "before_relaxation": {"source": "a calculated one from the Alexandria database", "space_group": "P4/mmm", "cell": {"a": 3.867, "c": 3.656}, "sites": [["Ni", "1a", 0, 0, 0], ["Pt", "2e", 0, 0.5, 0.5], ["Cu", "1c", 0.5, 0.5, 0]]}}, "values": {"formation_energy_eV_per_atom": -0.134, "energy_above_hull_meV_per_atom": 24, "cohesive_energy_eV_per_atom": 5.11, "band_gap_eV": 0.0, "states_at_fermi_level_per_eV_per_atom": 0.68, "unenhanced_sommerfeld_coefficient_mJ_per_K2_per_mol_of_atoms": 1.6, "density_g_per_cm3": 16.0, "volume_Å3_per_atom": 13.3, "magnetic_order": "ferromagnetic", "kind_of_order_is_decided_in_this_method": true, "net_moment_μB_per_formula_unit": 1.37, "formation_energy_with_spin_orbit_eV_per_atom": -0.122, "band_gap_with_spin_orbit_eV": 0.0, "states_at_fermi_level_with_spin_orbit_per_eV_per_atom": 0.72, "dimensions_of_bonding": 3, "is_polar": false, "nearest_neighbours_Å": {"Ni–Pt": 2.63, "Pt–Cu": 2.63}, "neighbours": {"Ni": "8 Pt at 2.63 Å and 4 Cu at 2.73 Å [cuboctahedron]", "Pt": "4 Ni at 2.63 Å, 4 Cu at 2.63 Å and 4 Pt at 2.73 Å [cuboctahedron]", "Cu": "8 Pt at 2.63 Å and 4 Ni at 2.73 Å [cuboctahedron]"}, "shortest_distances_of_other_pairs_Å": {"Ni–Ni": 3.57, "Cu–Cu": 3.57}, "lowest_mixture_of_other_formulas": [{"formula": "PtCu", "space_group": "R-3m", "share_of_atoms": 0.5, "formation_energy_eV_per_atom": -0.184, "structure_is_from": "the Materials Project"}, {"formula": "NiPt", "space_group": "P4/mmm", "share_of_atoms": 0.5, "formation_energy_eV_per_atom": -0.132, "structure_is_from": "the Materials Project"}], "energy_above_that_mixture_meV_per_atom": 24}, "notes_on_the_results": {"notes": ["Another structure of this formula, one from Alexandria in space group R-3m, lies 2 meV per atom above the crystal, which counts as a tie, and its volume is about 2% larger."]}, "run_times": {"relaxation_and_ground_state": ["The learned potential PET-OMat, first guess at the structure, which DFT may not use (4 atoms): 11 s on 4 vCPUs (AMD EPYC).", "Our DFT code, r²SCAN single point, 11 runs: from 4 s (4 atoms, 180 k-points, spin-polarised) to 26 s (16 atoms, 196 k-points, spin-polarised, light settings) on 4 vCPUs (AMD EPYC), summing to 2.3 min.", "Our DFT code, r²SCAN single point (8 atoms, 1,944 k-points, spin-polarised): 12 s on 16 vCPUs (AMD EPYC).", "Our DFT code, r²SCAN relaxation (4 atoms, 686 k-points, spin-polarised, 4 steps): 8 s on 4 vCPUs (AMD EPYC).", "Our DFT code, r²SCAN relaxation, 3 runs (spin-polarised): from 16 s (4 atoms, 3,888 k-points, 6 steps) to 31 s (4 atoms, 3,744 k-points, 6 steps) on 16 vCPUs, summing to 71 s.", "Our DFT code, r²SCAN single point with band energies (4 atoms, 3,888 k-points, bands at 356 k-points, spin-polarised): 13 s on 16 vCPUs (AMD EPYC).", "Our DFT code, r²SCAN single point with density of states (4 atoms, 2,662 k-points, spin-polarised): 22 s on 4 vCPUs (AMD EPYC).", "Our DFT code, r²SCAN+SOC single point with density of states (4 atoms, 2,662 k-points): 43 s on 16 vCPUs (Intel Xeon).", "Together these used 49 vCPU-minutes."]}}